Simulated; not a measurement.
{"formula": "KAgSbBr5", "space_group": "C2/c", "property": "relaxed structure and formation energy", "method": {"name": "r²SCAN+rVV10", "program": "dft"}, "notes": ["The values with spin–orbit coupling rest on a further run, with no atom moved. All the others leave it out.", "The hull is built from a list of measured and predicted phases of these elements, in the same method. Most of those were relaxed by a learned potential and then loosely by DFT, which in a few left the potential's cell as it was.", "In our tests the cohesive energies of 22 transition metals missed by 0.4 eV per atom on average, and a compound carries its elements' errors in proportion.", "A label such as Br1 counts that element's sites, in the structure's order.", "The formation energy is relative to bcc K, fcc Ag, rhombohedral Sb and solid Br₂.", "Our list of phases has no other structure of this formula, so none was compared.", "r²SCAN+rVV10 puts Cu's and Ag's filled d levels too high, so such a compound's gap is typically 1 to 2 eV too narrow, and can close.", "With spin–orbit coupling a gap in r²SCAN+rVV10 is usually too narrow, so it needn't be nearer the real one than the gap without."], "structure": {"cell": {"a": 8.85, "b": 12.53, "c": 10.163, "beta": 108.91}, "sites": [["K", "4e", 0, 0.3702, 0.25], ["Ag", "4e", 0, 0.6748, 0.25], ["Sb", "4a", 0, 0, 0], ["Br", "4e", 0, 0.0973, 0.25], ["Br", "8f", 0.1321, 0.1955, 0.6109], ["Br", "8f", 0.1861, 0.4324, 0.9703]], "relaxed_in": "r²SCAN+rVV10", "before_relaxation": {"source": "a calculated one from the Alexandria database", "space_group": "C2/c", "cell": {"a": 9.27, "b": 12.948, "c": 10.702, "beta": 112.48}, "sites": [["K", "4e", 0, 0.3505, 0.25], ["Ag", "4e", 0, 0.6933, 0.25], ["Sb", "4a", 0, 0, 0], ["Br", "4e", 0, 0.078, 0.25], ["Br", "8f", 0.1148, 0.1999, 0.5946], ["Br", "8f", 0.1868, 0.4414, 0.9401]]}}, "values": {"formation_energy_eV_per_atom": -0.9, "energy_above_hull_meV_per_atom": 57, "cohesive_energy_eV_per_atom": 2.69, "band_gap_eV": 2.18, "gap_is_direct": false, "least_direct_gap_eV": 2.2, "density_g_per_cm3": 4.16, "volume_Å3_per_atom": 33.32, "magnetic_order": "none", "formation_energy_with_spin_orbit_eV_per_atom": -0.892, "band_gap_with_spin_orbit_eV": 2.07, "least_direct_gap_with_spin_orbit_eV": 2.09, "dimensions_of_bonding": 3, "is_polar": false, "nearest_neighbours_Å": {"Ag–Br": 2.66, "Sb–Br": 2.79, "K–Br": 3.21}, "neighbours": {"K": "9 Br at 3.21 to 4.10 Å and 1 Ag at 3.82 Å", "Ag": "4 Br (2 at 2.66 and 2 at 2.67 Å) [AgBr₄ tetrahedron, angles 97 to 120°]", "Sb": "6 Br (2 at 2.79, 2 at 2.82 and 2 at 2.83 Å) [SbBr₆ octahedron, angles 82 to 98°]", "Br1": "2 Sb at 2.82 Å (129° apart) and 1 K at 3.42 Å", "Br2": "1 Ag at 2.66 Å, 1 Sb at 2.79 Å (Ag–Br–Sb 124°) and 2 K at 3.21 and 4.10 Å", "Br3": "1 Ag at 2.67 Å, 1 Sb at 2.83 Å (Ag–Br–Sb 124°) and 2 K at 3.38 and 3.80 Å"}, "lowest_mixture_of_other_formulas": [{"formula": "K3Sb2Br9", "space_group": "P2_1/c", "share_of_atoms": 0.583, "formation_energy_eV_per_atom": -1.264, "structure_is_by_analogy": true}, {"formula": "AgBr", "space_group": "Fm-3m", "share_of_atoms": 0.25, "formation_energy_eV_per_atom": -0.436, "structure_is_from": "the Materials Project"}, {"formula": "SbBr3", "space_group": "Pnma", "share_of_atoms": 0.167, "formation_energy_eV_per_atom": -0.663, "structure_is_from": "the Materials Project"}], "energy_above_that_mixture_meV_per_atom": 57}, "notes_on_the_results": {"notes": ["DFT reaches this structure both by itself and after a learned potential has taken the relaxation's first steps. No distortion of lower symmetry was looked for, except any that an order of spins or orbitals brings, so the crystal may be unstable against one.", "Through its 4 Br, Ag shares corners with 4 Sb. Through its 6 Br, Sb shares corners with 4 Ag and 2 Sb (Sb–Br–Sb 129°). That count leaves out K.", "No moments survive from a start with parallel spins.", "The band gap is indirect, from the zone-boundary point k = (0, 1, 0) to a point near k = (0.57, 0, 0). The least direct gap lies at a point near k = (0.56, 0, 0). Here k is in the reciprocal axes of the conventional cell."], "on_the_method": {"known_error": "On compounds with a large volume per atom in our tests, it missed measured formation enthalpies by 0.06 eV per atom and volumes by 1.7% on average. Its competing phases and elements may have used any of our builds. Put on one zero, their energies agreed within 0.13 meV per atom in nine of ten, but about one magnetic run in fifty ended in another state."}}, "run_times": {"relaxation_and_ground_state": ["The learned potential PET-MAD, first guess at the structure, which DFT may not use (16 atoms): 15 s on 4 vCPUs (AMD EPYC).", "r²SCAN+rVV10 single point, 3 runs (16 atoms): from 8 s to 12 s (both of those: 18 k-points, spin-polarised) on 16 vCPUs (Intel Xeon), summing to 30 s.", "r²SCAN+rVV10 single point (16 atoms, 12 k-points): 15 s on 4 vCPUs (Intel Xeon).", "r²SCAN+rVV10 relaxation, 3 runs (16 atoms): from 9 s (12 k-points, 2 steps) to 16 s (18 k-points, 8 steps) on 16 vCPUs (Intel Xeon), summing to 38 s.", "r²SCAN+rVV10 single point with band energies, 3 runs (16 atoms, 18 k-points): from 8 s (bands at 11 k-points) to 20 s (bands at 69 k-points) on 16 vCPUs (Intel Xeon), summing to 48 s.", "r²SCAN+rVV10+SOC single point with band energies, 2 runs (16 atoms, 12 k-points): 17 s (bands at 12 k-points) and 27 s (with a search for the band edges over many further k-points) on 16 vCPUs (Intel Xeon).", "Together these used 45 vCPU-minutes."]}}